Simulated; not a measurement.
{"formula": "S", "space_group": "P2_12_12_1", "property": "spin–orbit splittings at the band edges", "method": {"name": "r²SCAN with spin–orbit coupling", "program": "dft", "known_error": "In our tests on 11 semiconductors with no atom heavier than tellurium, r²SCAN's split-off energies were typically 5% under the measured ones (in Carrier and Wei, arXiv:cond-mat/0403409), while its gaps are usually too narrow, and its spin splittings have had only one test against measurement (Sakano et al., arXiv:1205.3005)."}, "notes": ["The bands, and so the gap, were made self-consistent with spin–orbit coupling, with no atom moved.", "Coordinates of k are in the reciprocal axes of the conventional cell.", "The remaining notes are on the crystal's structure and ground state.", "A crystal with this formula and space group has been made, but this one began from another, predicted structure, and needn't have the same arrangement of atoms.", "Another structure of this formula, a measured one (COD 9011362) in space group Fddd, made of separate S₈ molecules, lies 29 meV per atom below the crystal.", "The gap in r²SCAN+rVV10 is typically 20 to 30% too narrow, by our tests."], "caution": "The crystal's structure or ground state is in some doubt; see the notes after the results.", "values": {"r²SCAN_gap_without_the_coupling_eV": 1.76, "r²SCAN_gap_with_the_coupling_eV": 1.76, "valence_top_at": "near k = (0.33, 0, 0)", "conduction_bottom_at": "Γ", "valence_spin_splitting_meV": 3, "conduction_spin_splitting_meV": 0, "conduction_spin_splitting_coefficient_α_eV_Å": "under 0.05"}, "measured": ["Measured on S (orthorhombic, Fddd): band gap 2.6 eV.", "Measured on S (native sulfur, Fddd): band gap 2.6 eV (approximate)."], "structure": {"cell": {"a": 7.056, "b": 6.782, "c": 8.197}, "sites": [["S", "4a", 0.0083, 0.156, 0.0868], ["S", "4a", 0.2372, 0.576, 0.3041], ["S", "4a", 0.2883, 0.7686, 0.1086], ["S", "4a", 0.2505, 0.0458, 0.2005]], "relaxed_in": "r²SCAN+rVV10", "starting_structure": "a calculated one from the Alexandria database"}, "ground_state": {"method": "r²SCAN+rVV10", "program": "dft", "energy_above_hull_meV_per_atom": 29, "magnetic_order": "none"}, "notes_on_the_results": {"notes": ["Without the coupling, the conduction edge at Γ has three levels within 255 meV. With it, the second pair of levels there lies 242 meV higher than the first, and the third 255 meV higher. The closest fit to one threefold level has a split-off energy of 5.0 meV. That doesn't count as a value, since unrelated levels can fit so small an energy by chance.", "Without the coupling, the valence edge isn't a threefold level that lies clear of the other bands, so it gets no split-off energy.", "Spins at the valence edge: the band's two branches lie 2.8 meV apart. The edge lies 0.148 Å⁻¹ from the zone-boundary point k = (0.5, 0, 0), where time reversal makes them meet, and 49 meV higher than the band there. That is more than the splitting, so the edge has been moved by something else, and no linear coefficient describes it.", "Spins at the conduction edge: the band's two branches lie within 1 meV of each other. Near Γ they have no splitting that is linear in k, or one with a coefficient under 0.05 eV Å. The fit gives about 0.016, which is too small to be resolved here.", "The remaining notes are on the crystal's structure and ground state.", "The crystal's relaxation moved far from the starting structure."]}, "run_times": {"this_property": ["r²SCAN single point, 2 runs (16 atoms): 12 s (36 k-points) and 15 s (96 k-points) on 4 vCPUs (AMD EPYC).", "r²SCAN single point with band energies (16 atoms, 36 k-points, bands at 73 k-points): 12 s on 16 vCPUs (AMD EPYC).", "r²SCAN single point with band energies (16 atoms, 36 k-points, bands at 15 k-points): 15 s on 4 vCPUs (AMD EPYC).", "r²SCAN+SOC single point with band energies (16 atoms, 36 k-points, with a search for the band edges over many further k-points): 56 s on 16 vCPUs (AMD EPYC).", "Together these used 21 vCPU-minutes."]}}